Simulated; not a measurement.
{"material": "Ca on c-BN(110)", "family": "contacts to nitride semiconductors", "design": {"semiconductor": "c-BN", "face": "(110)", "contact": "Ca"}, "name": "Ca on c-BN(110)", "semiconductor": "c-BN", "semiconductor_face": "(110)", "contact": "Ca", "contact_structure": "fcc", "contact_space_group": "Fm-3m", "spin": "none, so any magnetic order is left out", "terminating_element": null, "segregated_element": null, "method": "Periodic cells of alternating semiconductor and contact, each with two interfaces and its own orientation of the contact, which takes the strain. The learned potential PET-MAD chose each cell's endings and arrangement. Our DFT code then relaxed all but the semiconductor's middle in r²SCAN (PAW, 480 eV). A barrier joins r²SCAN's Fermi level to the bulk's HSE06 band edges through the electrostatic potential in that middle, with spin–orbit coupling in the valence edge. It and the interface energy are means of the cell's two interfaces. The interface energy is against the bulk semiconductor and the strained contact, whose strain energy is the learned potential's, at the chemical potentials given, which are in the middle of any range that is left free, and against the pure element for any added atoms. That with no reservoir has each cell at the potentials that favour it least, of those that the two crystals allow. A relaxation has settled once its forces are under 0.12 eV/Å and the next step promises under 0.03 eV, or once they are under 0.35 eV/Å and two steps have gained under 0.03 eV.", "check_against_measurements": {"summary": "This method failed its comparison with measurements on such contacts. Against published electron barriers of 13 contacts on GaN and AlN, it was 1.16 eV off (root mean square), though studies of n-type and p-type layers differ by more than that among themselves. Within one study, the difference between two contacts was 1.00 eV off, which is worse than the 0.42 eV of predicting none. AlGaN₂, BN, most compounds and interface energies are unchecked. That comparison came before the search was made to favour stoichiometric faces, and a rerun of most of its cases was still worse than predicting none. The calculated gaps of GaN and AlN are 3.15 and 5.61 eV, against a measured 3.43 (Liu et al., MRS Proceedings) and 6.02 (Physical Review B 82, 075208, 2010). So these values are this method's, and aren't known to be a real contact's.", "properties": {}}, "notes": ["with one cell, the barrier is that of the arrangement found, and another search could give a different one", "every interface is clean and at 0 K; the search lets the outer 3 to 4 Å of each crystal mix, which for a reactive metal can take up most or all of the contact, as that may be only 11 Å thick", "the search is short and can miss the lowest arrangement, and the barriers have no image lowering or band bending", "the k-mesh is shifted to leave out the zone's centre, so states at a band's very edge aren't sampled; a negative barrier means that the Fermi level lies in the band, and its size is rough", "VASP supplied the band edges' small steps from the k-mesh to the true extrema, and the spin–orbit shift", "in choosing the cells, any more or less N than a stoichiometric face has was priced at whichever end of the semiconductor's range of chemical potentials favours it least"], "electron_barrier_eV": 1.96, "hole_barrier_eV": 3.82, "hse06_band_gap_eV": 5.78, "interface_energy_J_per_m2": 2.45, "interface_energy_with_no_reservoir_J_per_m2": 2.45, "values_are": "means over the cells", "cells_without_a_result": 0, "barrier_standard_error_eV": 0.27, "barrier_standard_error_is": "from the 0.27 eV by which such a contact's cells usually scatter", "chemical_potentials_against_the_elements_eV": {"B": -1.32, "N": -1.32, "Ca": 0.0}, "cells": [{"contact_face": "(111)", "contact_strains_percent": [6.0, -2.7], "area_angstrom2": 55.4, "formula": "B96Ca20N96", "electron_barrier_eV": 1.96, "hole_barrier_eV": 3.82, "interface_energy_J_per_m2": 2.45, "k_mesh": [4, 4, 1], "largest_force_eV_per_angstrom": 0.345, "relaxation_settled": true, "thickest_mixed_layer_angstrom": 0.0, "contact_atoms": 20, "contact_atoms_over_3.6_angstrom_from_the_semiconductors": 12, "structure_from_the_learned_potential": {"lattice_angstrom": [[0.0, 7.227, 0.0], [-7.665, 0.0, 0.0], [0.458, -3.734, 36.489]], "species": ["Ca", "Ca", "Ca", "Ca", "N", "N", "N", "N", "N", "N", "B", "B", "B", "B", "B", "B", "N", "N", "N", "N", "N", "N", "B", "B", "B", "B", "B", "B", "N", "N", "N", "N", "N", "N", "B", "B", "B", "B", "B", "B", "N", "N", "N", "N", "N", "N", "B", "B", "B", "B", "B", "B", "N", "N", "N", "N", "N", "N", "B", "B", "B", "B", "B", "B", "N", "N", "N", "N", "N", "N", "B", "B", "B", "B", "B", "B", "N", "N", "N", "N", "N", "N", "B", "B", "B", "B", "B", "B", "N", "N", "N", "N", "N", "N", "B", "B", "B", "B", "B", "B", "N", "N", "N", "N", "N", "N", "B", "B", "B", "B", "B", "B", "N", "N", "N", "N", "N", "N", "B", "B", "B", "B", "B", "B", "N", "N", "N", "N", "N", "N", "B", "B", "B", "B", "B", "B", "B", "B", "B", "B", "B", "B", "N", "N", "N", "N", "N", "N", "B", "B", "B", "B", "B", "B", "N", "N", "N", "N", "N", "N", "B", "B", "B", "B", "B", "B", "N", "N", "N", "N", "N", "N", "B", "B", "B", "B", "B", "B", "N", "N", "N", "N", "N", "N", "B", "B", "B", "B", "B", "B", "N", "N", "N", "N", "N", "N", "Ca", "Ca", "Ca", "Ca", "Ca", "Ca", "Ca", "Ca", "Ca", "Ca", "Ca", "Ca", "Ca", "Ca", "Ca", "Ca"], "cartesian_positions_angstrom": [[-7.555, 6.854, -11.954], [-5.581, 3.253, -11.907], [-1.697, 3.22, -11.84], [-3.729, 6.823, -11.801], [-5.091, 6.206, -9.63], [-0.004, 2.59, -9.631], [-7.657, 6.218, -9.622], [-5.117, 2.6, -9.618], [-2.564, 6.207, -9.624], [-2.542, 2.592, -9.615], [-3.83, 1.919, -9.373], [-1.277, 5.535, -9.374], [-6.375, 5.536, -9.366], [-6.393, 1.921, -9.349], [-1.27, 1.916, -9.333], [-3.828, 5.529, -9.328], [-1.275, 4.457, -8.344], [-3.83, 0.84, -8.342], [-6.384, 4.453, -8.342], [-6.383, 0.836, -8.338], [-1.275, 0.829, -8.333], [-3.829, 4.443, -8.331], [-5.103, 7.194, -8.293], [-7.664, 3.587, -8.297], [-5.11, 3.578, -8.289], [-2.557, 7.192, -8.293], [-7.66, 7.191, -8.289], [-2.547, 3.58, -8.289], [-5.107, 6.295, -7.031], [-7.662, 6.297, -7.03], [-7.662, 2.683, -7.036], [-5.108, 2.682, -7.032], [-2.554, 6.297, -7.032], [-2.553, 2.682, -7.032], [-3.83, 1.792, -6.982], [-6.387, 5.407, -6.983], [-1.275, 5.409, -6.984], [-6.384, 1.793, -6.98], [-1.275, 1.792, -6.979], [-3.829, 5.405, -6.976], [-6.387, 4.497, -5.751], [-1.274, 0.885, -5.749], [-6.386, 0.886, -5.749], [-3.832, 0.883, -5.75], [-1.277, 4.501, -5.752], [-3.832, 4.497, -5.747], [-5.109, -0.011, -5.728], [-2.552, -0.01, -5.73], [-7.666, 3.603, -5.732], [-7.662, -0.012, -5.726], [-5.109, 3.601, -5.73], [-2.552, 3.602, -5.729], [-2.556, 6.316, -4.476], [-5.11, 6.313, -4.475], [-7.664, 2.702, -4.478], [-5.11, 2.703, -4.476], [-7.666, 6.313, -4.474], [-2.556, 2.702, -4.476], [-6.388, 5.415, -4.455], [-6.386, 1.803, -4.453], [-1.277, 1.803, -4.454], [-3.833, 1.802, -4.454], [-1.278, 5.416, -4.454], [-3.831, 5.415, -4.454], [-1.278, 4.517, -3.194], [-1.278, 0.903, -3.194], [-6.387, 4.517, -3.194], [-6.387, 0.903, -3.194], [-3.832, 4.517, -3.194], [-3.832, 0.903, -3.194], [0.0, 0.0, -3.194], [0.0, 3.613, -3.194], [-5.11, 0.0, -3.194], [-5.11, 3.613, -3.194], [-2.555, 0.0, -3.194], [-2.555, 3.613, -3.194], [0.0, 6.323, -1.916], [0.0, 2.71, -1.916], [-5.11, 6.323, -1.916], [-5.11, 2.71, -1.916], [-2.555, 6.323, -1.916], [-2.555, 2.71, -1.916], [-6.387, 1.807, -1.916], [-6.387, 5.42, -1.916], [-3.832, 1.807, -1.916], [-3.832, 5.42, -1.916], [-1.278, 1.807, -1.916], [-1.278, 5.42, -1.916], [-6.387, 0.903, -0.639], [-6.387, 4.517, -0.639], [-3.832, 0.903, -0.639], [-3.832, 4.517, -0.639], [-1.278, 0.903, -0.639], [-1.278, 4.517, -0.639], [-5.11, 3.613, -0.639], [-5.11, 7.227, -0.639], [-2.555, 3.613, -0.639], [-2.555, 7.227, -0.639], [0.0, 3.613, -0.639], [0.0, 7.227, -0.639], [-5.11, 2.71, 0.639], [-5.11, 6.323, 0.639], [-2.555, 2.71, 0.639], [-2.555, 6.323, 0.639], [-7.665, 2.71, 0.639], [-7.665, 6.323, 0.639], [-3.832, 5.42, 0.639], [-3.832, 1.807, 0.639], [-1.278, 5.42, 0.639], [-1.278, 1.807, 0.639], [-6.387, 5.42, 0.639], [-6.387, 1.807, 0.639], [-3.832, 4.517, 1.916], [-3.832, 0.903, 1.916], [-1.278, 4.517, 1.916], [-1.278, 0.903, 1.916], [-6.387, 4.517, 1.916], [-6.387, 0.903, 1.916], [-2.555, 0.0, 1.916], [-2.555, 3.613, 1.916], [0.0, 0.0, 1.916], [0.0, 3.613, 1.916], [-5.11, 0.0, 1.916], [-5.11, 3.613, 1.916], [-2.555, 6.323, 3.194], [-2.555, 2.71, 3.194], [0.0, 6.323, 3.194], [0.0, 2.71, 3.194], [-5.11, 6.323, 3.194], [-5.11, 2.71, 3.194], [-1.278, 1.807, 3.194], [-1.278, 5.42, 3.194], [-6.387, 1.807, 3.194], [-6.387, 5.42, 3.194], [-3.832, 1.807, 3.194], [-3.832, 5.42, 3.194], [-5.107, 3.609, 4.454], [-5.11, -0.005, 4.454], [-2.554, -0.003, 4.453], [-7.662, -0.005, 4.454], [-2.555, 3.608, 4.456], [0.0, 3.609, 4.454], [-6.387, 4.505, 4.474], [-3.832, 4.509, 4.476], [-1.275, 0.894, 4.475], [-3.834, 0.892, 4.474], [-1.279, 4.506, 4.474], [-6.387, 0.895, 4.474], [-6.381, 5.408, 5.726], [-6.387, 1.796, 5.727], [-3.832, 5.412, 5.729], [-1.276, 1.796, 5.729], [-3.831, 1.798, 5.723], [-1.276, 5.408, 5.726], [-5.111, 2.692, 5.746], [-2.554, 6.306, 5.746], [-5.109, 6.309, 5.751], [-7.661, 6.302, 5.745], [0.001, 2.692, 5.748], [-2.553, 2.692, 5.751], [-5.106, 3.605, 6.97], [-2.552, -0.009, 6.974], [-7.662, -0.015, 6.973], [-5.11, -0.007, 6.981], [-7.663, 3.603, 6.978], [-2.554, 3.605, 6.979], [-6.391, 0.879, 7.028], [-3.831, 4.496, 7.034], [-3.83, 0.879, 7.022], [-6.385, 4.491, 7.029], [-1.273, 0.878, 7.033], [-1.276, 4.489, 7.028], [-6.388, 1.78, 8.284], [-3.824, 1.777, 8.28], [-3.833, 5.401, 8.29], [-1.274, 5.389, 8.282], [-6.38, 5.394, 8.286], [-1.274, 1.781, 8.296], [-5.104, 2.638, 8.323], [-2.55, 6.26, 8.329], [0.004, 6.256, 8.33], [-5.11, 6.268, 8.339], [-7.665, 2.651, 8.337], [-2.549, 2.649, 8.337], [-5.102, 3.724, 9.321], [-2.542, 0.115, 9.34], [0.001, 0.113, 9.338], [-7.649, 3.73, 9.367], [-2.554, 3.727, 9.366], [-5.103, 0.119, 9.374], [-6.393, 0.8, 9.611], [-3.815, 0.801, 9.611], [-1.271, 4.416, 9.609], [-1.27, 0.786, 9.63], [-6.365, 4.407, 9.62], [-3.838, 4.406, 9.62], [-5.113, 5.006, 11.792], [-7.045, 1.41, 11.875], [-3.161, 1.405, 11.876], [-1.277, 5.073, 11.933], [-1.298, 0.06, 15.099], [-7.046, 3.66, 15.073], [-5.134, 0.038, 15.04], [-3.22, 3.67, 15.074], [-3.236, 5.903, 18.255], [-1.313, 2.286, 18.264], [-7.063, 5.879, 18.249], [-5.143, 2.265, 18.24], [-5.15, 4.484, 21.427], [-3.216, 0.891, 21.449], [-1.336, 4.498, 21.443], [-7.056, 0.876, 21.416]]}, "structure_relaxed_in_r2scan": {"lattice_angstrom": [[0.0, 7.227, 0.0], [-7.665, 0.0, 0.0], [0.394, -3.975, 36.148]], "species": ["Ca", "Ca", "Ca", "Ca", "N", "N", "N", "N", "N", "N", "B", "B", "B", "B", "B", "B", "N", "N", "N", "N", "N", "N", "B", "B", "B", "B", "B", "B", "N", "N", "N", "N", "N", "N", "B", "B", "B", "B", "B", "B", "N", "N", "N", "N", "N", "N", "B", "B", "B", "B", "B", "B", "N", "N", "N", "N", "N", "N", "B", "B", "B", "B", "B", "B", "N", "N", "N", "N", "N", "N", "B", "B", "B", "B", "B", "B", "N", "N", "N", "N", "N", "N", "B", "B", "B", "B", "B", "B", "N", "N", "N", "N", "N", "N", "B", "B", "B", "B", "B", "B", "N", "N", "N", "N", "N", "N", "B", "B", "B", "B", "B", "B", "N", "N", "N", "N", "N", "N", "B", "B", "B", "B", "B", "B", "N", "N", "N", "N", "N", "N", "B", "B", "B", "B", "B", "B", "B", "B", "B", "B", "B", "B", "N", "N", "N", "N", "N", "N", "B", "B", "B", "B", "B", "B", "N", "N", "N", "N", "N", "N", "B", "B", "B", "B", "B", "B", "N", "N", "N", "N", "N", "N", "B", "B", "B", "B", "B", "B", "N", "N", "N", "N", "N", "N", "B", "B", "B", "B", "B", "B", "N", "N", "N", "N", "N", "N", "Ca", "Ca", "Ca", "Ca", "Ca", "Ca", "Ca", "Ca", "Ca", "Ca", "Ca", "Ca", "Ca", "Ca", "Ca", "Ca"], "cartesian_positions_angstrom": [[-7.511, 6.887, -11.844], [-5.513, 3.266, -11.823], [-1.599, 3.347, -11.685], [-3.73, 6.961, -11.657], [-5.094, 6.27, -9.595], [-0.013, 2.654, -9.602], [-7.658, 6.308, -9.572], [-5.121, 2.688, -9.574], [-2.575, 6.283, -9.582], [-2.538, 2.675, -9.572], [-3.832, 1.967, -9.467], [-1.28, 5.572, -9.475], [-6.384, 5.58, -9.421], [-6.393, 1.955, -9.418], [-1.278, 1.969, -9.342], [-3.831, 5.581, -9.334], [-1.276, 4.513, -8.33], [-3.835, 0.898, -8.33], [-6.391, 4.507, -8.33], [-6.385, 0.891, -8.324], [-1.28, 0.881, -8.306], [-3.832, 4.493, -8.303], [-5.104, 7.236, -8.336], [-7.671, 3.624, -8.342], [-5.116, 3.616, -8.327], [-2.566, 7.23, -8.33], [-7.661, 7.23, -8.326], [-2.545, 3.619, -8.324], [-5.11, 6.317, -7.024], [-7.663, 6.32, -7.021], [-7.665, 2.703, -7.027], [-5.112, 2.705, -7.022], [-2.557, 6.317, -7.02], [-2.553, 2.704, -7.019], [-3.834, 1.808, -7.025], [-6.39, 5.42, -7.019], [-1.276, 5.422, -7.026], [-6.385, 1.806, -7.018], [-1.279, 1.805, -7.004], [-3.832, 5.417, -7.002], [-6.388, 4.509, -5.747], [-1.276, 0.896, -5.74], [-6.387, 0.896, -5.746], [-3.833, 0.897, -5.748], [-1.277, 4.511, -5.749], [-3.833, 4.508, -5.739], [-5.11, -0.005, -5.75], [-2.555, -0.005, -5.749], [-7.666, 3.609, -5.753], [-7.664, -0.006, -5.747], [-5.111, 3.607, -5.749], [-2.554, 3.608, -5.748], [-2.556, 6.322, -4.467], [-5.11, 6.321, -4.467], [-7.665, 2.709, -4.468], [-5.111, 2.708, -4.467], [-7.665, 6.321, -4.466], [-2.555, 2.708, -4.466], [-6.388, 5.419, -4.472], [-6.388, 1.806, -4.471], [-1.278, 1.806, -4.469], [-3.833, 1.806, -4.472], [-1.278, 5.419, -4.472], [-3.832, 5.419, -4.469], [-1.278, 4.517, -3.194], [-1.278, 0.903, -3.194], [-6.387, 4.517, -3.194], [-6.387, 0.903, -3.194], [-3.832, 4.517, -3.194], [-3.832, 0.903, -3.194], [0.0, 0.0, -3.194], [0.0, 3.613, -3.194], [-5.11, 0.0, -3.194], [-5.11, 3.613, -3.194], [-2.555, 0.0, -3.194], [-2.555, 3.613, -3.194], [0.0, 6.323, -1.916], [0.0, 2.71, -1.916], [-5.11, 6.323, -1.916], [-5.11, 2.71, -1.916], [-2.555, 6.323, -1.916], [-2.555, 2.71, -1.916], [-6.387, 1.807, -1.916], [-6.387, 5.42, -1.916], [-3.832, 1.807, -1.916], [-3.832, 5.42, -1.916], [-1.278, 1.807, -1.916], [-1.278, 5.42, -1.916], [-6.387, 0.903, -0.639], [-6.387, 4.517, -0.639], [-3.832, 0.903, -0.639], [-3.832, 4.517, -0.639], [-1.278, 0.903, -0.639], [-1.278, 4.517, -0.639], [-5.11, 3.613, -0.639], [-5.11, 7.227, -0.639], [-2.555, 3.613, -0.639], [-2.555, 7.227, -0.639], [0.0, 3.613, -0.639], [0.0, 7.227, -0.639], [-5.11, 2.71, 0.639], [-5.11, 6.323, 0.639], [-2.555, 2.71, 0.639], [-2.555, 6.323, 0.639], [-7.665, 2.71, 0.639], [-7.665, 6.323, 0.639], [-3.832, 5.42, 0.639], [-3.832, 1.807, 0.639], [-1.278, 5.42, 0.639], [-1.278, 1.807, 0.639], [-6.387, 5.42, 0.639], [-6.387, 1.807, 0.639], [-3.832, 4.517, 1.916], [-3.832, 0.903, 1.916], [-1.278, 4.517, 1.916], [-1.278, 0.903, 1.916], [-6.387, 4.517, 1.916], [-6.387, 0.903, 1.916], [-2.555, 0.0, 1.916], [-2.555, 3.613, 1.916], [0.0, 0.0, 1.916], [0.0, 3.613, 1.916], [-5.11, 0.0, 1.916], [-5.11, 3.613, 1.916], [-2.555, 6.323, 3.194], [-2.555, 2.71, 3.194], [0.0, 6.323, 3.194], [0.0, 2.71, 3.194], [-5.11, 6.323, 3.194], [-5.11, 2.71, 3.194], [-1.278, 1.807, 3.194], [-1.278, 5.42, 3.194], [-6.387, 1.807, 3.194], [-6.387, 5.42, 3.194], [-3.832, 1.807, 3.194], [-3.832, 5.42, 3.194], [-5.109, 3.614, 4.468], [-5.111, -0.002, 4.474], [-2.555, 0.001, 4.469], [-7.665, -0.0, 4.469], [-2.556, 3.612, 4.473], [-0.0, 3.613, 4.473], [-6.387, 4.515, 4.466], [-3.832, 4.516, 4.467], [-1.277, 0.902, 4.467], [-3.833, 0.901, 4.466], [-1.279, 4.514, 4.467], [-6.388, 0.902, 4.466], [-6.385, 5.416, 5.749], [-6.389, 1.801, 5.749], [-3.835, 5.417, 5.75], [-1.278, 1.805, 5.749], [-3.832, 1.802, 5.747], [-1.278, 5.413, 5.749], [-5.111, 2.702, 5.738], [-2.555, 6.315, 5.74], [-5.11, 6.319, 5.751], [-7.666, 6.314, 5.74], [-0.0, 2.704, 5.747], [-2.555, 2.704, 5.748], [-5.11, 3.613, 6.998], [-2.556, 0.002, 7.003], [-7.664, -0.0, 7.002], [-5.111, 0.002, 7.036], [-7.666, 3.615, 7.025], [-2.556, 3.617, 7.023], [-6.392, 0.899, 7.02], [-3.836, 4.513, 7.023], [-3.83, 0.899, 7.018], [-6.386, 4.512, 7.021], [-1.277, 0.9, 7.023], [-1.278, 4.511, 7.024], [-6.399, 1.81, 8.328], [-3.822, 1.809, 8.326], [-3.848, 5.437, 8.332], [-1.278, 5.418, 8.329], [-6.372, 5.433, 8.332], [-1.277, 1.83, 8.336], [-5.109, 2.685, 8.303], [-2.556, 6.307, 8.312], [0.001, 6.306, 8.313], [-5.111, 6.324, 8.332], [-7.668, 2.707, 8.328], [-2.553, 2.707, 8.326], [-5.11, 3.791, 9.308], [-2.551, 0.18, 9.337], [-0.002, 0.179, 9.336], [-7.656, 3.757, 9.474], [-2.562, 3.766, 9.458], [-5.108, 0.13, 9.55], [-6.408, 0.872, 9.571], [-3.81, 0.876, 9.572], [-1.277, 4.495, 9.58], [-1.276, 0.849, 9.599], [-6.364, 4.475, 9.583], [-3.854, 4.475, 9.583], [-5.117, 5.126, 11.658], [-7.058, 1.45, 11.772], [-3.179, 1.446, 11.78], [-1.28, 4.953, 11.879], [-1.325, 0.033, 14.983], [-7.037, 3.697, 15.027], [-5.198, 0.048, 14.961], [-3.243, 3.656, 15.034], [-3.25, 5.836, 18.107], [-1.218, 2.248, 18.146], [-7.016, 5.873, 18.162], [-5.054, 2.31, 18.165], [-5.187, 4.558, 21.289], [-3.161, 0.899, 21.257], [-1.343, 4.51, 21.185], [-7.082, 0.892, 21.268]]}}], "run_times": ["structure search with the learned potential PET-MAD (212 atoms): 634 s on 16 vCPUs (Intel Xeon).", "r²SCAN relaxation in our DFT code (212 atoms): 346 s on 16 vCPUs (AMD EPYC).", "r²SCAN single point in our DFT code (212 atoms): 442 s on 16 vCPUs (AMD EPYC)."]}